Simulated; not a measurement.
{"formula": "Na2CrSiO4(CO3)", "space_group": "P2_1/m", "property": "magnetic ground state among collinear orders", "method": {"name": "r²SCAN+U (U = 1 eV on Cr)", "program": "dft", "known_error": "On oxides and halides with a U in our tests, it told rightly whether a magnet has a net moment or is an antiferromagnet in 158 of 184, missed measured ordered moments by 0.3 μB on average, and gave an order to 10 of 11 that really have none. Its competing phases and elements may have used any of our builds. Put on one zero, their energies agreed within 0.13 meV per atom in nine of ten, but about one magnetic run in fifty ended in another state."}, "notes": ["The moments are spins alone, and a site's is that within a sphere whose radius is about 0.4 of its atom's shortest bond.", "A label such as O6 counts that element's sites, in the structure's order."], "caution": "Some of these results are doubtful; see the notes after them.", "structure": {"cell": {"a": 5.144, "b": 6.354, "c": 8.928, "beta": 91.31}, "sites": [["Na", "4f", 0.2431, 0.0117, 0.2651], ["Cr", "2e", 0.196, 0.25, 0.8487], ["Si", "2e", 0.7002, 0.25, 0.0725], ["C", "2e", 0.2766, 0.25, 0.5811], ["O", "2e", 0.0464, 0.25, 0.6395], ["O", "2e", 0.3173, 0.25, 0.4451], ["O", "2e", 0.3876, 0.25, 0.0409], ["O", "2e", 0.4618, 0.25, 0.6845], ["O", "2e", 0.8613, 0.25, 0.9167], ["O", "4f", 0.2156, 0.5422, 0.8313]], "relaxed_in": "r²SCAN+U (U = 1 eV on Cr)", "starting_structure": "a calculated one from the Materials Project"}, "values": {"magnetic_order": "ferromagnetic", "kind_of_order_is_decided_in_this_method": false, "net_moment_μB_per_formula_unit": 2.0, "magnetisation_T": 0.16, "site_moments_μB": {"Cr": 1.72, "O6": -0.04}, "list_of_orders": [{"order": "parallel spins", "energy_meV_per_magnetic_atom": 0}, {"order": "spins opposed in none of the Cr–Cr pairs at 4.66 Å, none at 5.14 Å and all at 7.23 Å", "energy_meV_per_magnetic_atom": 0.0}, {"order": "spins opposed in none of the Cr–Cr pairs at 4.66 Å, all at 5.14 Å and all at 7.23 Å", "energy_meV_per_magnetic_atom": 1.4}, {"order": "spins opposed in none of the Cr–Cr pairs at 4.66 Å, all at 5.14 Å and none at 7.23 Å", "energy_meV_per_magnetic_atom": 1.4}, {"order": "spins opposed in all of the Cr–Cr pairs at 4.66 Å, all at 5.14 Å and all at 7.23 Å", "energy_meV_per_magnetic_atom": 8.3}]}, "ground_state": {"method": "r²SCAN+U", "program": "dft", "energy_above_hull_meV_per_atom": 78}, "notes_on_the_results": {"notes": ["By their coarse meshes of k-points, the list's energies can be several meV off.", "The magnetic order is undecided, since the lowest states are too close to rank with confidence. One of them has opposed spins and no net moment, and the values are for another.", "This is the lowest state found from 12 collinear starts. The list's distances and energies, per Cr, are from rougher runs with fewer k-points, on the structure relaxed from parallel spins. With the full k-points, and relaxed only where that promised a gain, the best other state lies within 0.1 meV per Cr of it. In the rougher runs, an opposed order at +2.9 meV per Cr has a gap in r²SCAN+U that is 0.23 eV wider than parallel spins'. The list leaves out further states, from +2.9 up.", "The electrons with a U may settle in several states, and this is the lowest that a search found in this cell.", "In our tests on oxides of tetravalent or pentavalent Cr, so narrow a gap in r²SCAN with a U was typically a quarter of HSE06's. So it may be several times too narrow, though the only one that we could set against measurement was too wide."]}}